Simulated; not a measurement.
{"formula": "AgGe2SbTe4", "space_group": "Fmm2", "property": "relaxed structure and formation energy", "method": {"name": "r²SCAN+rVV10", "program": "dft"}, "notes": ["A learned potential took the relaxation's first steps, and DFT finished it. No distortion of lower symmetry was looked for, except any that an order of spins or orbitals brings, so the crystal may be unstable against one.", "The values with spin–orbit coupling rest on a further run, with no atom moved. All the others leave it out.", "The hull is built from a list of measured and predicted phases of these elements, in the same method. Most of those were relaxed by a learned potential and then loosely by DFT, which in a few left the potential's cell as it was.", "In our tests the cohesive energies of 22 transition metals missed by 0.4 eV per atom on average, and a compound carries its elements' errors in proportion.", "A label such as Te1 counts that element's sites, in the structure's order.", "Our list of phases has no other structure of this formula, so none was compared.", "r²SCAN+rVV10 puts Cu's and Ag's filled d levels too high, so such a compound's gap is typically 0.6 to 1.1 eV too narrow, and can close."], "caution": "Some of these results are doubtful; see the notes after them.", "structure": {"cell": {"a": 8.433, "b": 12.033, "c": 8.742}, "sites": [["Ag", "4a", 0, 0, 0], ["Ge", "8b", 0.25, 0.25, 0.2328], ["Sb", "4a", 0, 0, 0.4901], ["Te", "8c", 0, 0.2452, 0.9448], ["Te", "8d", 0.2439, 0, 0.715]], "relaxed_in": "r²SCAN+rVV10", "before_relaxation": {"source": "a calculated one from the Alexandria database", "space_group": "Fmm2", "cell": {"a": 8.543, "b": 12.135, "c": 8.86}, "sites": [["Ag", "4a", 0, 0, 0], ["Ge", "8b", 0.25, 0.25, 0.2265], ["Sb", "4a", 0, 0, 0.4835], ["Te", "8c", 0, 0.2453, 0.9384], ["Te", "8d", 0.2428, 0, 0.7094]]}}, "values": {"formation_energy_eV_per_atom": -0.051, "energy_above_hull_meV_per_atom": 40, "cohesive_energy_eV_per_atom": 3.06, "band_gap_eV": 0.0, "states_at_fermi_level_per_eV_per_atom": 0.008, "unenhanced_sommerfeld_coefficient_mJ_per_K2_per_mol_of_atoms": 0.018, "density_g_per_cm3": 6.63, "volume_Å3_per_atom": 27.72, "magnetic_order": "none", "formation_energy_with_spin_orbit_eV_per_atom": -0.044, "band_gap_with_spin_orbit_eV": 0.0, "states_at_fermi_level_with_spin_orbit_per_eV_per_atom": 0.01, "dimensions_of_bonding": 3, "is_polar": true, "nearest_neighbours_Å": {"Ge–Te": 2.81, "Sb–Te": 2.85, "Ag–Te": 2.86}, "neighbours": {"Ag": "6 Te (2 at 2.86, 2 at 2.99 and 2 at 3.23 Å) [AgTe₆ octahedron, uneven bonds, angles 79 to 98°]", "Ge": "6 Te (2 at 2.81, 2 at 3.01 and 2 at 3.28 Å) [GeTe₆ octahedron, uneven bonds, angles 80 to 97°]", "Sb": "6 Te (2 at 2.85, 2 at 3.09 and 2 at 3.23 Å) [SbTe₆ octahedron, uneven bonds, angles 84 to 95°]", "Te1": "4 Ge (2 at 2.81 and 2 at 3.28 Å), 1 Ag at 2.99 Å and 1 Sb at 3.09 Å", "Te2": "2 Sb at 2.85 and 3.23 Å, 2 Ag at 2.86 and 3.23 Å and 2 Ge at 3.01 Å"}, "lowest_mixture_of_other_formulas": [{"formula": "GeSbTe3", "space_group": "R-3", "share_of_atoms": 0.625, "formation_energy_eV_per_atom": -0.108, "structure_is_by_analogy": true}, {"formula": "Ag2Te", "space_group": "P2_1/c", "share_of_atoms": 0.188, "formation_energy_eV_per_atom": -0.081, "structure_is_from": "the Materials Project"}, {"formula": "GeTe", "space_group": "R-3m", "share_of_atoms": 0.125, "formation_energy_eV_per_atom": -0.069, "structure_is_from": "Alexandria"}, {"formula": "Ge", "share_of_atoms": 0.062}], "energy_above_that_mixture_meV_per_atom": 40}, "notes_on_the_results": {"notes": ["The states at the Fermi level are averaged over about 0.1 eV. The mesh of k-points doesn't resolve so few, so they and the Sommerfeld coefficient are only rough.", "Through its 6 Te, Ag shares edges with 8 Ge and 4 Sb, and corners with 4 Ag (Ag–Te–Ag 171°) and 2 Sb. Through its 6 Te, Ge shares edges with 4 Ag, 4 Ge and 4 Sb, and corners with 6 Ge (Ge–Te–Ge 171 to 174°). Through its 6 Te, Sb shares edges with 4 Ag and 8 Ge, and corners with 2 Ag and 4 Sb (Sb–Te–Sb 176°).", "The formation energy is relative to fcc Ag, diamond Ge, rhombohedral Sb and trigonal Te.", "No lower state came from starting with parallel spins.", "Any gap is under 0.05 eV, as the valence and conduction bands touch or nearly do.", "With spin–orbit coupling it has no gap, as the valence and conduction bands overlap by at least 0.03 eV. Without it there is none, as they touch."], "on_the_method": {"known_error": "On compounds with a large volume per atom in our tests, it missed measured formation enthalpies by 0.06 eV per atom and volumes by 1.7% on average. Its competing phases and elements may have used any of our builds. Put on one zero, their energies agreed within 0.13 meV per atom in nine of ten, but about one magnetic run in fifty ended in another state."}}, "run_times": {"relaxation_and_ground_state": ["The learned potential PET-MAD, first guess at the structure, which DFT may not use (8 atoms): 12 s on 4 vCPUs (Intel Xeon).", "r²SCAN+rVV10 single point, 6 runs (8 atoms): from 17 s (147 k-points, light settings) to 34 s (147 k-points, spin-polarised, light settings) on 4 vCPUs, summing to 2.7 min.", "r²SCAN+rVV10 relaxation, 2 runs (8 atoms, 9 steps): 18 s (96 k-points) and 20 s (180 k-points) on 16 vCPUs (AMD EPYC).", "r²SCAN+rVV10 single point with band energies, 2 runs (8 atoms, 200 k-points): 17 s (bands at 194 k-points) and 30 s (bands at 552 k-points) on 16 vCPUs (AMD EPYC).", "r²SCAN+rVV10 single point with band energies (8 atoms, 200 k-points, bands at 32 k-points): 26 s on 4 vCPUs (AMD EPYC).", "r²SCAN+rVV10 single point with density of states (8 atoms, 5×5×5 k-mesh, 10×10×10 k-mesh for the density of states): 15 s on 16 vCPUs (AMD EPYC).", "r²SCAN+rVV10+SOC single point with density of states (8 atoms, 5×5×5 k-mesh, 10×10×10 k-mesh for the density of states): 2.5 min on 16 vCPUs (AMD EPYC).", "r²SCAN+rVV10+SOC single point with band energies (8 atoms, 5×5×5 k-mesh, bands at 10 k-points): 19 s on 16 vCPUs (AMD EPYC).", "Together these used 84 vCPU-minutes."]}}